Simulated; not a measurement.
{"formula": "Ba2GeAs2", "space_group": "P2_1/c", "property": "surface energy and band edges", "of": {"face": "(0 1 0)", "termination": "Ba, with Ba at 0.20 Å and 2 As at 0.61 Å beneath it as cut"}, "method": {"name": "r²SCAN+rVV10 on a slab, with HSE06 for the band edges that are marked so", "program": "dft", "known_error": "In our tests on ten faces, ionisation energies were on average 0.4 eV off in HSE06 and 0.8 in r²SCAN, and up to 1.1 and 1.7 too low (MgO), and seven faces' affinities 0.3 and 0.4 eV off on average, and up to 0.9 and 1.2; the surface energy is untested."}, "notes": ["The cut breaks 12.4 Ba–As (3.27 to 3.47 Å) bonds per nm², for the two new faces together.", "The slab is bare and stoichiometric. A learned potential (PET-OMat) chose its cut and starting positions, from which r²SCAN+rVV10 relaxed it, with its middle held. A reconstruction may have been missed."], "caution": "The crystal's structure or ground state is in some doubt; see the notes after the results.", "structure": {"cell": {"a": 8.743, "b": 9.69, "c": 7.662, "beta": 106.04}, "sites": [["Ba", "4e", 0.0034, 0.1418, 0.2577], ["Ba", "4e", 0.4824, 0.6625, 0.1022], ["Ge", "4e", 0.3604, 0.0318, 0.9756], ["As", "4e", 0.2363, 0.6003, 0.6637], ["As", "4e", 0.2436, 0.099, 0.6671]], "relaxed_in": "r²SCAN+rVV10", "starting_structure": "a calculated one from the Materials Project", "slab": {"atoms": 60, "thickness_A": 29.1, "surface_cell": {"a": 7.66, "b": 8.74, "gamma": 106.0}}}, "values": {"surface_energy_J_per_m2": 0.74, "ionisation_energy_eV": 2.69, "electron_affinity_eV": 2.01, "ionisation_energy_hse06_eV": 2.78, "electron_affinity_hse06_eV": 1.86, "gap_at_face_eV": 0.68, "tensile_surface_stress_averaged_over_directions_N_per_m": 0.4, "outer_atoms_move_out_from_slab_middle_A": {"Ba": -0.12}}, "ground_state": {"method": "r²SCAN+rVV10", "program": "dft", "energy_above_hull_meV_per_atom": 0, "magnetic_order": "none"}, "notes_on_the_results": {"notes": ["The remaining notes are on the crystal's structure and ground state.", "At its size, the gap in r²SCAN+rVV10 is typically 20 to 40% too narrow, by our tests, and can be under half the real one."]}, "run_times": {"this_property": ["The learned potential PET-OMat, first guess at the structure, which DFT may not use (20 atoms): 9 s on 4 vCPUs (AMD EPYC).", "The learned potential PET-OMat, screening and relaxations of candidate slabs, 3 runs (at most 128 atoms): from 50 s (1 face) to 8.1 min (14 faces) on 16 vCPUs (AMD EPYC), summing to 10 min.", "r²SCAN+rVV10 relaxation in a fixed cell, 6 runs (cell with vacuum): from 45 s (40 atoms, 9 k-points, 5 steps) to 78 s (60 atoms, 6 k-points, 6 steps) on 16 vCPUs (AMD EPYC), summing to 6.1 min.", "r²SCAN+rVV10 single point, 12 runs: from 12 s (20 atoms, 60 k-points) to 93 s (60 atoms, 16 k-points, cell with vacuum) on 16 vCPUs (AMD EPYC), summing to 7.3 min.", "r²SCAN+rVV10 single point with band energies, 4 runs: from 11 s (20 atoms, 36 k-points, bands at 1 k-point) to 3.2 min (60 atoms, 16 k-points, bands at 20 k-points, cell with vacuum) on 16 vCPUs (AMD EPYC), summing to 8.1 min.", "r²SCAN+rVV10 single point with band energies (20 atoms, 24 k-points, bands at 1 k-point): 20 s on 4 vCPUs (AMD EPYC).", "HSE06 single point with band energies (20 atoms, 24 k-points, bands at 2 k-points): 41 s on 32 vCPUs (AMD EPYC).", "HSE06 single point, 3 runs (40 atoms, cell with vacuum): from 2.0 min to 3.5 min (both of those: 4 k-points) on 16 vCPUs (AMD EPYC), summing to 8.1 min.", "Together these used 11 vCPU-hours.", "These runs were for 3 cuts of its faces together."]}}